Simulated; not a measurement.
{"material": "amorphous SiO₂/largely crystalline HfO₂ with an oxide layer of 50% Ge and 50% Sr", "family": "dipole layers between amorphous silica and largely crystalline hafnia", "design": {"dopant": "Ge", "codopant": "Sr", "share": 50}, "added_cations_1e14_per_cm2": {"Ge": 3.63, "Sr": 3.63}, "method": "Learned potentials made this structure. NEP89 quenched the two films, and PET-MAD relaxed them, and then, with every mass set to 25 u, melted the middle of the stack at 5000 K, held it at 3200 K for 4.5 ps, cooled it to 1400 K in 9 ps and then to 100 K, and relaxed it. r²SCAN at 500 eV (PAW, Γ point, dipole correction) then relaxed it for up to 12 steps, towards 0.12 eV/Å. Atoms tagged 0 stayed where the potentials put them, and those tagged 2 moved as one body. The undoped stacks' and crystalline oxides' values were calculated beforehand in the DFT code, with the same PAW files. A threshold shift is the vacuum step of a blank, which is the same stack with a layer of HfO₂, less this stack's.", "check_against_measurements": "This method missed its check: for six elements, differences between mean shifts were 0.32 V off, where 0.25 was allowed and predicting no change gives 0.44. That supports a large change's direction, and not its size. The other quantities are unchecked. No measured shift was compared for Ge. Measured with Sr alone, in other stacks: the most negative of five caps of unknown dose (Kirsch et al., Applied Physics Letters, 2008), whose shifts were 0.25 to 0.6 V in size (Sivasubramani et al., VLSI Symposium 2007).", "limits": "There is no silicon channel, gate metal or fixed charge, and the layer was put at the interface by hand. The potentials have no explicit long-range electrostatics. PET-MAD's energies favour large dipoles more than r²SCAN's do, so it probably exaggerates differences between layers. The slab's free faces can set its gap. The melt's height is fixed by an assumed volume for each oxide, which the added thickness mostly repeats.", "note": "This is one small glass. Its step scatters from glass to glass by 0.6 to 1.2 V, depending on the layer, so only the mean of many is a prediction. A state's shares are as the DFT code divides it among the atoms, and another division would give other shares.", "zero_of_the_shifts": "The blank only adds HfO₂ to HfO₂, which should shift nothing, yet its vacuum step lies 0.26 ± 0.05 V from that of the stack with no layer, for an unknown cause. So the zero of these shifts is unsure by about that much, and those from the blank were mostly more negative than the measured ones.", "threshold_shift_of_all_cells_V": {"mean": -0.64, "standard_error": 0.074, "cells": 128, "mean_from_the_stack_with_no_layer": -0.375}, "r2SCAN": {"vacuum_step_hafnia_less_silica_eV": -1.567, "slab_gap_eV": 3.603, "highest_filled_state_shares": {"Si": 0.04, "O": 0.95, "Hf": 0.0, "Sr": 0.01, "Ge": 0.0}, "lowest_empty_state_shares": {"Si": 0.0, "O": 0.42, "Hf": 0.54, "Sr": 0.01, "Ge": 0.03}, "threshold_shift_V": -0.049, "largest_force_left_eV_per_angstrom": 0.089, "dopants": {"Ge": {"effective_coordination_number": 4.2, "oxygen_bond_angstrom": 1.774, "share_of_its_oxygens_on_Si": 0.12, "share_of_its_oxygens_on_Hf": 0.88}, "Sr": {"effective_coordination_number": 4.83, "oxygen_bond_angstrom": 2.509, "share_of_its_oxygens_on_Si": 0.39, "share_of_its_oxygens_on_Hf": 0.61}}, "Si_O_Si_bridges": 45, "oxygens_on_one_Si": 6, "O_O_bonds": 0}, "structure_from_the_learned_potentials": {"cell_angstrom": [10.5, 10.5, 29.0], "elements": "Si O Si O O O O O O Si O O O O Si Si O Si O Si O O O O Si O Si Si O O Si O O Si Si Si O O O Si O Si O O O Si Si Si Si O O O O O O O O O O O Si Si O O Si O O Si O O O O Hf O O O O O O O O O O O Hf Hf Hf O Hf O O O O O Hf Hf O O Hf O Hf O O O Hf O O O O Hf Hf O O Hf O O O O Hf Hf O O Hf Hf O O Hf O O Hf O O O Hf Hf O O O Hf O Hf O Hf O Sr O O Ge Sr Ge Ge O O O Ge Sr O O O Sr O O O O", "tags": "11101010110010101110000110000110000010011010110111100110111000100001110011112122211211121222111221212222121122212221211121121112211112211221222211111111111111111111", "positions_angstrom": [[5.236, 9.182, 11.875], [10.169, 0.889, 10.13], [2.446, 8.853, 11.5], [9.895, 1.526, 6.189], [6.071, 2.772, 12.404], [2.95, 8.216, 5.467], [3.809, 8.519, 12.327], [3.954, 6.67, 8.892], [8.278, 1.417, 11.949], [9.029, 0.206, 11.099], [7.539, 0.433, 5.421], [5.524, 9.154, 5.392], [1.428, 7.605, 11.764], [8.316, 4.594, 7.833], [6.75, 7.045, 13.344], [4.426, 3.384, 8.715], [3.456, 2.133, 12.792], [7.24, 4.315, 9.02], [1.717, 2.162, 10.759], [0.412, 2.685, 6.732], [1.203, 8.597, 7.378], [1.874, 0.763, 8.356], [1.94, 2.366, 6.316], [7.499, 5.531, 10.108], [8.472, 5.506, 11.43], [10.326, 4.081, 6.167], [7.068, 9.426, 5.862], [8.041, 10.284, 8.462], [0.317, 2.795, 8.361], [5.286, 8.808, 10.25], [1.976, 1.456, 12.233], [9.375, 7.399, 7.412], [2.1, 6.208, 6.961], [9.219, 7.242, 5.795], [4.06, 9.236, 6.122], [2.875, 1.327, 7.166], [1.026, 1.666, 13.494], [3.12, 4.274, 8.386], [8.546, 5.795, 5.47], [7.509, 2.775, 11.573], [6.406, 8.526, 12.741], [1.636, 7.568, 6.188], [8.034, 6.599, 12.499], [5.764, 4.244, 8.362], [7.415, 2.983, 9.967], [5.031, 1.702, 13.068], [8.265, 1.59, 6.298], [4.135, 8.304, 9.161], [0.592, 6.86, 10.566], [4.466, 3.176, 10.281], [7.848, 10.181, 10.049], [0.289, 7.352, 5.262], [3.415, 0.221, 6.123], [10.02, 5.808, 11.111], [2.77, 8.817, 9.9], [9.588, 9.929, 8.126], [8.337, 4.049, 12.128], [5.245, 0.253, 12.379], [9.555, 9.67, 12.141], [7.849, 1.303, 7.876], [10.303, 8.498, 8.176], [2.657, 5.803, 8.436], [1.591, 5.976, 9.644], [7.112, 9.356, 7.494], [8.732, 4.411, 6.289], [4.313, 8.902, 7.673], [8.168, 8.371, 5.261], [0.899, 1.645, 9.405], [2.054, 10.341, 11.954], [10.414, 8.03, 9.701], [4.19, 2.051, 7.812], [7.878, 3.098, 5.796], [4.352, 9.864, 18.332], [1.302, 4.752, 15.31], [0.85, 5.758, 20.108], [9.465, 0.74, 18.124], [0.736, 4.164, 23.738], [10.098, 7.473, 15.411], [4.238, 4.165, 23.738], [0.737, 9.414, 23.739], [9.489, 1.755, 21.729], [4.233, 0.594, 20.053], [2.382, 8.734, 17.917], [7.737, 9.413, 23.738], [7.78, 9.794, 18.279], [4.047, 4.57, 18.327], [6.029, 7.165, 19.542], [4.239, 9.413, 23.738], [2.53, 7.261, 19.558], [5.988, 9.73, 21.919], [5.986, 1.757, 21.729], [9.489, 9.73, 21.918], [7.763, 8.364, 19.757], [4.226, 8.368, 19.755], [1.173, 6.376, 16.175], [2.487, 8.263, 23.309], [4.234, 6.973, 23.676], [5.832, 5.612, 18.12], [9.488, 3.014, 23.311], [7.471, 3.134, 19.351], [4.238, 5.598, 22.208], [7.74, 4.164, 23.739], [7.74, 6.972, 23.679], [4.239, 1.723, 23.686], [9.539, 7.241, 19.491], [2.487, 4.482, 21.92], [0.805, 8.365, 19.851], [9.64, 8.707, 18.099], [9.488, 4.478, 21.916], [5.988, 3.013, 23.312], [9.488, 8.262, 23.31], [7.728, 0.661, 20.07], [0.738, 6.972, 23.683], [4.239, 0.351, 22.213], [2.482, 7.009, 21.725], [4.148, 5.842, 20.038], [0.738, 1.723, 23.684], [7.161, 3.837, 16.244], [7.735, 4.706, 17.999], [0.701, 9.986, 18.438], [2.49, 1.761, 21.731], [5.94, 8.463, 17.956], [9.31, 2.065, 19.614], [2.488, 3.015, 23.313], [9.59, 3.727, 18.214], [0.719, 0.628, 20.092], [2.425, 2.046, 19.675], [5.989, 4.481, 21.921], [5.989, 7.006, 21.727], [5.864, 1.916, 19.574], [7.865, 5.818, 19.914], [4.153, 3.171, 19.857], [1.074, 10.217, 16.126], [7.739, 0.348, 22.211], [0.737, 5.6, 22.209], [0.154, 6.025, 17.9], [5.466, 6.1, 13.38], [7.738, 1.722, 23.681], [0.739, 0.35, 22.212], [4.106, 9.824, 16.235], [7.74, 5.597, 22.209], [9.491, 7.006, 21.727], [5.988, 8.263, 23.309], [2.489, 9.734, 21.922], [4.116, 4.686, 11.917], [7.202, 7.198, 14.921], [2.111, 3.661, 18.148], [2.495, 9.228, 16.121], [2.154, 2.607, 15.528], [0.618, 4.481, 18.819], [5.558, 3.199, 16.002], [8.218, 6.614, 17.419], [2.856, 6.191, 17.766], [8.079, 9.402, 16.228], [8.498, 7.701, 16.052], [4.894, 6.867, 15.846], [6.068, 0.48, 18.145], [4.255, 4.394, 15.995], [0.63, 3.104, 20.028], [9.869, 10.288, 14.318], [5.12, 2.784, 17.687], [5.195, 1.977, 14.714], [2.495, 0.782, 18.151], [2.506, 7.696, 15.299]]}, "structure_after_r2SCAN": {"cell_angstrom": [10.5, 10.5, 29.0], "elements": "Si O Si O O O O O O Si O O O O Si Si O Si O Si O O O O Si O Si Si O O Si O O Si Si Si O O O Si O Si O O O Si Si Si Si O O O O O O O O O O O Si Si O O Si O O Si O O O O Hf O O O O O O O O O O O Hf Hf Hf O Hf O O O O O Hf Hf O O Hf O Hf O O O Hf O O O O Hf Hf O O Hf O O O O Hf Hf O O Hf Hf O O Hf O O Hf O O O Hf Hf O O O Hf O Hf O Hf O Sr O O Ge Sr Ge Ge O O O Ge Sr O O O Sr O O O O", "tags": "11101010110010101110000110000110000010011010110111100110111000100001110011112122211211121222111221212222121122212221211121121112211112211221222211111111111111111111", "positions_angstrom": [[5.227, 9.133, 11.752], [10.168, 0.884, 10.118], [2.423, 8.833, 11.435], [9.895, 1.526, 6.189], [6.048, 2.754, 12.31], [2.95, 8.216, 5.467], [3.786, 8.572, 12.272], [3.954, 6.67, 8.892], [8.297, 1.452, 11.941], [9.02, 0.216, 11.079], [7.539, 0.433, 5.421], [5.524, 9.154, 5.392], [1.437, 7.57, 11.729], [8.316, 4.594, 7.833], [6.668, 6.958, 13.039], [4.426, 3.384, 8.715], [3.402, 1.998, 12.675], [7.239, 4.302, 8.998], [1.708, 2.198, 10.685], [0.412, 2.685, 6.732], [1.203, 8.597, 7.378], [1.874, 0.763, 8.356], [1.94, 2.366, 6.316], [7.53, 5.523, 10.039], [8.492, 5.5, 11.347], [10.326, 4.081, 6.167], [7.068, 9.426, 5.862], [8.041, 10.284, 8.462], [0.317, 2.795, 8.361], [5.324, 8.675, 10.179], [1.899, 1.407, 12.106], [9.375, 7.399, 7.412], [2.1, 6.208, 6.961], [9.219, 7.242, 5.795], [4.06, 9.236, 6.122], [2.875, 1.327, 7.166], [0.914, 1.642, 13.32], [3.12, 4.274, 8.386], [8.546, 5.795, 5.47], [7.503, 2.802, 11.543], [6.34, 8.53, 12.722], [1.636, 7.568, 6.188], [8.032, 6.723, 12.243], [5.764, 4.244, 8.362], [7.446, 2.973, 9.937], [5.005, 1.601, 12.772], [8.265, 1.59, 6.298], [4.135, 8.275, 9.129], [0.586, 6.831, 10.55], [4.429, 3.175, 10.282], [7.835, 10.191, 10.046], [0.289, 7.352, 5.262], [3.415, 0.221, 6.123], [10.064, 5.727, 11.084], [2.774, 8.804, 9.849], [9.588, 9.929, 8.126], [8.29, 4.091, 12.129], [5.266, 0.242, 11.972], [9.523, 9.693, 12.141], [7.849, 1.303, 7.876], [10.303, 8.498, 8.176], [2.657, 5.803, 8.436], [1.603, 5.95, 9.648], [7.112, 9.356, 7.494], [8.732, 4.411, 6.289], [4.313, 8.902, 7.673], [8.168, 8.371, 5.261], [0.884, 1.638, 9.371], [1.967, 10.311, 11.824], [10.409, 8.006, 9.695], [4.19, 2.051, 7.812], [7.878, 3.098, 5.796], [4.282, 9.581, 17.666], [1.582, 4.493, 14.48], [0.767, 5.447, 19.448], [9.408, 0.469, 17.411], [0.67, 3.831, 23.07], [9.999, 6.968, 14.8], [4.171, 3.832, 23.07], [0.671, 9.08, 23.07], [9.423, 1.422, 21.061], [4.166, 0.289, 19.384], [2.325, 8.442, 17.264], [7.671, 9.079, 23.07], [7.683, 9.483, 17.656], [4.031, 4.296, 17.723], [5.98, 6.876, 18.905], [4.172, 9.08, 23.07], [2.467, 6.96, 18.884], [5.922, 9.397, 21.25], [5.92, 1.424, 21.061], [9.422, 9.397, 21.25], [7.699, 8.056, 19.138], [4.156, 8.066, 19.081], [1.171, 6.026, 15.435], [2.42, 7.93, 22.641], [4.168, 6.64, 23.008], [5.813, 5.338, 17.493], [9.422, 2.68, 22.643], [7.446, 2.819, 18.755], [4.172, 5.265, 21.54], [7.673, 3.831, 23.071], [7.674, 6.638, 23.011], [4.173, 1.39, 23.017], [9.472, 6.915, 18.829], [2.421, 4.149, 21.252], [0.748, 8.044, 19.178], [9.565, 8.419, 17.479], [9.422, 4.144, 21.248], [5.922, 2.68, 22.644], [9.422, 7.929, 22.641], [7.684, 0.336, 19.397], [0.671, 6.638, 23.014], [4.173, 0.018, 21.545], [2.416, 6.676, 21.056], [4.093, 5.54, 19.391], [0.672, 1.389, 23.016], [7.248, 3.513, 15.659], [7.703, 4.403, 17.431], [0.628, 9.667, 17.769], [2.423, 1.427, 21.062], [5.893, 8.189, 17.323], [9.279, 1.746, 18.951], [2.421, 2.682, 22.645], [9.55, 3.423, 17.575], [0.65, 0.319, 19.411], [2.381, 1.746, 19.026], [5.923, 4.148, 21.252], [5.922, 6.673, 21.058], [5.815, 1.62, 18.935], [7.791, 5.494, 19.322], [4.094, 2.868, 19.245], [0.93, 9.884, 15.557], [7.673, 0.015, 21.543], [0.671, 5.267, 21.54], [0.207, 5.67, 17.191], [5.37, 6.051, 12.885], [7.671, 1.388, 23.012], [0.673, 0.017, 21.544], [3.998, 9.539, 15.578], [7.674, 5.264, 21.541], [9.425, 6.673, 21.058], [5.921, 7.93, 22.64], [2.422, 9.401, 21.253], [3.694, 4.63, 11.883], [7.081, 6.797, 14.621], [2.098, 3.376, 17.516], [2.383, 8.948, 15.462], [2.304, 2.317, 15.161], [0.584, 4.175, 18.161], [5.624, 2.959, 15.461], [8.26, 6.334, 16.976], [2.866, 5.906, 17.1], [8.039, 9.087, 15.637], [8.495, 7.381, 15.526], [4.756, 6.662, 15.348], [5.994, 0.202, 17.484], [4.319, 4.136, 15.389], [0.588, 2.795, 19.372], [9.514, 10.677, 14.201], [5.156, 2.564, 17.128], [5.243, 1.589, 14.408], [2.46, 0.524, 17.464], [2.421, 7.428, 14.642]]}, "run_times": ["melt and quench of 2 cells with the learned potential PET-MAD, 64 runs (164 atoms): 3,518 to 6,139 s each on 4 vCPUs (AMD EPYC).", "r²SCAN relaxation, 128 runs (164 atoms): 112 to 991 s each on 16 vCPUs (AMD EPYC, Intel Xeon).", "HSE06 single point, 4 runs (164 atoms): 433 to 729 s each on 16 vCPUs (AMD EPYC, Intel Xeon)."]}